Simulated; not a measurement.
{"formula": "AuGaAl", "space_group": "F-43m", "property": "Mössbauer parameters", "of": {"nucleus": "197Au"}, "method": {"name": "r²SCAN", "program": "dft", "known_error": "In our tests on ten salts, and no alloy, its splittings missed the measured ones by 0.4 mm/s on average, and by as much where they were small."}, "notes": ["The parameters are for atoms at rest. They are calculated with harder PAW data than usual. Velocities are for the γ ray of 77.3 keV.", "The line was fitted to shifts from −1.47 to +2.45 mm/s, so one outside that range may be further off.", "The values leave out spin–orbit coupling."], "values": {"sites": {"Au": {"isomer_shift_mm_per_s": null, "quadrupole_splitting_mm_per_s": 0}}}, "structure": {"cell": {"a": 6.03}, "sites": [["Au", "4a", 0, 0, 0], ["Ga", "4c", 0.25, 0.25, 0.25], ["Al", "4d", 0.75, 0.75, 0.75]], "relaxed_in": "r²SCAN", "starting_structure": "a calculated one from the Alexandria database"}, "ground_state": {"method": "r²SCAN", "program": "dft", "energy_above_hull_meV_per_atom": 3, "magnetic_order": "none"}, "notes_on_the_results": {"notes": ["At Au the isomer shift comes out as +5.16 mm/s.", "By Löwdin's projections, Au's d orbitals hold 9.49 electrons. These counts move charge from anions to cations, so they compare only between sites with like neighbours, and to about 0.03 electron.", "The isomer shift is against a source in Pt, from the density at the nucleus by a straight line that is fitted to the measured shifts of 12 sites. It misses those by nearly a fifth of their range, so the shift isn't given as a value."]}, "run_times": {"this_property": ["r²SCAN single point with electric field gradients, 2 runs (3 atoms, 800 eV cutoff): 26 s (19×19×19 k-mesh) and 57 s (26×26×26 k-mesh) on 4 vCPUs (AMD EPYC).", "r²SCAN single point (3 atoms, 16×16×16 k-mesh): 9 s on 4 vCPUs (AMD EPYC).", "Together these used 6.1 vCPU-minutes."]}}